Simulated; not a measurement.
{"formula": "KNdS2", "space_group": "R-3m", "property": "point defect", "of": {"defect": "Cl on S's site"}, "method": {"name": "HSE06 supercell at one k-point, with the atoms held where r²SCAN+rVV10 left them after a search in PBEsol, and corrected for its size", "program": "VASP 6.6.1, with our DFT code for the band gap and the permittivities, and pydefect 0.10.1 for the correction"}, "notes": ["Charges from +1 to −1 were calculated, in a supercell of 48 atoms whose images lie 11.3 Å apart. There, at one mean-value k-point, away from Γ, VASP relaxed ten defect structures with PBEsol, and then, with r²SCAN+rVV10, the best at each charge that the defect held. A relaxation stops, often at its first step in the second functional, once it is predicted to gain under 4 meV more in the first or 8 meV in the second, and that gain is counted. One that runs out of steps may have up to 50 meV left. The size correction (after Kumagai and Oba) uses a static permittivity of 7.2 to 14.5 by axis.", "Only the nearest neighbours are listed, so longer bonds may be left out.", "The remaining notes are on the crystal's structure and ground state.", "Nd is calculated as trivalent, with its 4f electrons held in the core, so their moment and levels are left out. Its PAW file is pslibrary's, regenerated with an added f projector that was set by agreement with VASP.", "The gap in r²SCAN+rVV10 is usually too narrow, but the 4f levels that are left out, above all Pr's and Tb's, can really lie inside a wide gap, and make the real one narrower still."], "caution": "Some of these results are doubtful; see the notes after them.", "values": {"host_band_gap_eV": 3.13, "stable_charges": [1, 0], "transition_levels": [{"charges": "+1/0", "above_valence_band_eV": 3.07, "below_conduction_band_eV": 0.06, "kind": "shallow donor"}]}, "structure": {"cell": {"a": 4.17, "c": 21.857}, "sites": [["K", "3a", 0, 0, 0], ["Nd", "3b", 0, 0, 0.5], ["S", "6c", 0, 0, 0.237]], "relaxed_in": "r²SCAN+rVV10", "starting_structure": "a measured one from the Crystallography Open Database"}, "ground_state": {"method": "r²SCAN+rVV10", "program": "our DFT code", "energy_above_hull_meV_per_atom": 0, "magnetic_order_without_4f_moments": "none"}, "notes_on_the_results": {"notes": ["VASP then ran HSE06 on two of the defect's structures and on the perfect cell, with the atoms held. Those are the states that were stable in r²SCAN or might become so, and the hybrid hasn't tested any other charge. The valence-band top is the perfect cell's highest level, moved by r²SCAN's step from its k-point to the true top, and the gap of 3.1 eV is HSE06's by our DFT code. The 4f electrons of Nd are held in the core, so any band edge, level or trapping that they would bring is left out.", "As the Fermi level rises through the gap, the defect's charge goes from +1 to 0. (+1/0) is shallow: no deeper state of its electron was found, and a hydrogen-like model with a calculated band mass of 0.55 free-electron masses binds it by roughly 0.057 eV. No negative state was found to be stable in the gap.", "Counting from the valence-band top, the study from r²SCAN+rVV10's energies, in the same gap, has (+1/0) shallow, about 0.057 eV from the conduction-band bottom by a hydrogen-like model.", "At a charge of +1, it has 3 Nd at 3.02 Å and 3 K at 3.24 Å, where S had 3 Nd at 2.86 Å and 3 K at 3.20 Å.", "In HSE06 some of the charge is in a band at a charge of 0, so that state is left out.", "At a charge of −1 the extra electrons spread widely from each of the search's usual starting structures that settled in PBEsol, whose conduction band lies too low. So four distorted starting structures were relaxed again at a k-point where that band lies 0.34 eV higher. None gave a settled structure with those electrons localised in the gap. A DX centre isn't ruled out.", "These further numbers aren't settled. A state at a charge of 0 isn't counted, since some of the charge is in a band. If it is counted, then by HSE06's own states, at +1 and 0, (+1/0) lies 0.09 eV below the conduction-band bottom. The energy of so spread an electron depends on the cell. At its one k-point, the perfect crystal's lowest empty level lies 0.12 eV above the conduction-band bottom, and the electron gains up to 0.10 eV by exchange with itself.", "A shallow level's depth isn't the hybrid's own, since the model takes its mass and permittivity from the study in r²SCAN. HSE06 often makes so wide a gap too narrow, by a few tenths of an eV or, in the widest, by over 2 eV, so levels may lie further from one edge or both than is given, and one just inside the true gap may be missed.", "The remaining notes are on the crystal's structure and ground state.", "Learned potentials relaxed some other structures of this formula and put them higher, and DFT didn't calculate them, so one may still be lower."], "on_the_method": {"known_error": "Twenty donors' levels were 0.13 eV from measured ones on average, but the eight deeper than 0.1 eV were 0.3 off and the worst 1.2."}}, "run_times": {"this_property": ["Our DFT code, r²SCAN single point, 2 runs (4 atoms): 9 s (108 k-points) and 13 s (392 k-points) on 4 vCPUs (Intel Xeon).", "Our DFT code, r²SCAN single point with band energies, 3 runs (4 atoms): from 6 s (108 k-points, bands at 8 k-points) to 12 s (196 k-points, bands at 4 k-points) on 4 vCPUs (Intel Xeon), summing to 28 s.", "Our DFT code, HSE06 single point (4 atoms, 108 k-points): 22 s on 16 vCPUs (Intel Xeon).", "Our DFT code, r²SCAN DFPT Γ-point phonons, permittivity and Born charges with their ground state (4 atoms, 108 k-points, 144-point k-mesh for the field's response in a reduced basis, 400-point k-mesh for the sum of the electric susceptibility): 4.4 min on 4 vCPUs (Intel Xeon).", "pydefect, finite-size charge corrections, 10 runs: 2 to 3 s each on 4 vCPUs, summing to 28 s.", "Its runs, timed or not, include those on the perfect crystal, and the semilocal search for the defect's structures."]}}